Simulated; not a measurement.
{"formula": "Ba2MgAl2Sb4", "space_group": "C2/m", "property": "band gap", "method": {"name": "HSE06, without phonons or spin–orbit coupling, but for the values that name the coupling", "program": "dft", "known_error": "In our tests on 27 semiconductors to which it gave under 1 eV, HSE06 missed the measured gap by 0.2 eV on average."}, "notes": ["HSE06's band edges were sought on its k-mesh, at points where the ground state's bands lie at or near their edges, and where its own levels pointed to a narrower gap. So a place that symmetry doesn't fix is usually taken from those bands, and is only rough.", "The change that spin–orbit coupling makes to the gap is from HSE06 made self-consistent with it.", "Coordinates of k are in the reciprocal axes of the conventional cell."], "values": {"band_gap_eV": 0.26, "gap_type": "indirect", "valence_top_at": "zone-boundary point k = (0.5, 0.5, 0)", "conduction_bottom_at": "near k = (0.71, 0, −0.4)", "least_direct_gap_eV": 0.63, "least_direct_gap_at": "near k = (0.64, 0, 0.01)", "band_gap_with_spin_orbit_eV": 0.27, "least_direct_gap_with_spin_orbit_eV": 0.55}, "structure": {"cell": {"a": 16.756, "b": 4.332, "c": 8.068, "beta": 109.15}, "sites": [["Ba", "4i", 0.1226, 0, 0.5491], ["Mg", "2a", 0, 0, 0], ["Al", "4i", 0.3309, 0, 0.0207], ["Sb", "4i", 0.2111, 0, 0.1952], ["Sb", "4i", 0.4854, 0, 0.2397]], "relaxed_in": "r²SCAN+rVV10", "starting_structure": "a calculated one from the Alexandria database"}, "ground_state": {"method": "r²SCAN+rVV10", "program": "dft", "energy_above_hull_meV_per_atom": 61, "band_gap_eV": 0.1, "band_gap_with_spin_orbit_eV": 0.11, "magnetic_order": "none"}, "run_times": {"this_property": ["HSE06 single point with band energies, 5 runs (9 atoms): from 22 s (15 k-points, bands at 4 k-points) to 35 s (80 k-points, bands at 10 k-points) on 16 vCPUs (AMD EPYC), summing to 2.3 min.", "HSE06+SOC single point with band energies (9 atoms, 15 k-points, bands at 4 k-points): 62 s on 16 vCPUs (AMD EPYC).", "Together these used 54 vCPU-minutes."]}}